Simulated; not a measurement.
{"formula": "ScSeS", "space_group": "C2/m", "property": "Seebeck coefficient against doping and temperature", "of": {"carriers": "holes"}, "method": {"name": "Boltzmann equation at a constant relaxation time, on r²SCAN's bands with spin–orbit coupling", "program": "The DFT code and BoltzTraP2 26.3.1", "known_error": "In our tests on 18 doped crystals with gaps under 1 eV in r²SCAN, it missed 76 measured coefficients by 24 μV/K in the median, and nine in ten by under 100."}, "notes": ["BoltzTraP2 interpolated the bands from 605 k-points that symmetry leaves distinct, and misses further points near the edges by about 1 meV.", "The undoped values hang on the gap, and the coefficient above all on the assumption that electrons and holes have the same relaxation time. At 300 K they hold only for a perfect crystal, since a real one's defects can outnumber so few carriers.", "Each mass is that of one parabolic band with as many holes and the same conductivity or Seebeck coefficient. Those are of the holes alone, and count the undoped crystal's own among them.", "The values without an axis are for grains of all orientations side by side. In so low a symmetry the axes are the conductivity's principal ones, which are found anew at each doping and temperature.", "While one sign of carrier conducts, the coefficient depends on how the relaxation time changes with energy, and not on its length. The second set of values has scattering in proportion to the density of states, which in doped crystals missed measurements by more, nearly always falling short, and sometimes had the wrong sign.", "Doping only moves the Fermi level in the static crystal's bands, which is crude at 10²¹ per cm³. Phonon drag and polarons are left out, and whether the crystal can be so doped or so heated isn't calculated."], "caution": "Some of these results are doubtful; see the notes after them.", "values": {"net_doping_per_cm3": [1e+18, 1e+19, 1e+20, 1e+21], "seebeck_coefficient_microvolt_per_K": {"300 K": [484, 296, 162, 84], "600 K": [78, 380, 282, 132], "900 K": [9, 87, 302, 160]}, "seebeck_coefficient_with_scattering_by_density_of_states_microvolt_per_K": {"300 K": [389, 197, 38, 37], "600 K": [-35, 231, 142, 76], "900 K": [-116, -66, 164, 108]}, "seebeck_coefficient_by_axis_microvolt_per_K": {"best conducting": {"300 K": [466, 275, 126, 100], "600 K": [61, 418, 326, 147], "900 K": [25, 110, 330, 170]}, "second": {"300 K": [504, 319, 205, 54], "600 K": [164, 360, 232, 102], "900 K": [53, 122, 272, 140]}, "third": {"300 K": [540, 352, 177, 60], "600 K": [-84, 293, 253, 105], "900 K": [-143, -91, 222, 137]}}, "conductivity_over_relaxation_time_1e18_per_ohm_m_s": {"300 K": [0.052, 0.51, 4.4, 35], "600 K": [0.24, 0.46, 3.8, 33], "900 K": [1.5, 1.5, 3.7, 31]}, "conductivity_over_relaxation_time_by_axis_1e18_per_ohm_m_s": {"best conducting": {"300 K": [0.092, 0.89, 6.9, 66], "600 K": [0.37, 0.66, 5.9, 64], "900 K": [2.5, 2.5, 6.4, 61]}, "second": {"300 K": [0.052, 0.51, 5.1, 30], "600 K": [0.26, 0.58, 4.6, 28], "900 K": [1.3, 1.4, 3.6, 25]}, "third": {"300 K": [0.012, 0.13, 1.4, 8.0], "600 K": [0.1, 0.14, 1.1, 7.2], "900 K": [0.66, 0.62, 0.96, 6.5]}}, "undoped_seebeck_coefficient_microvolt_per_K": {"300 K": 11, "600 K": -2, "900 K": 0}, "undoped_seebeck_coefficient_with_scattering_by_density_of_states_microvolt_per_K": {"300 K": 99, "600 K": -95, "900 K": -121}, "undoped_seebeck_coefficient_by_axis_microvolt_per_K": {"best conducting": {"300 K": -179, "600 K": -26, "900 K": 15}, "second": {"300 K": 280, "600 K": 95, "900 K": 45}, "third": {"300 K": -269, "600 K": -148, "900 K": -148}}, "undoped_conductivity_over_relaxation_time_1e18_per_ohm_m_s": {"300 K": 0.0025, "600 K": 0.24, "900 K": 1.5}, "undoped_conductivity_over_relaxation_time_by_axis_1e18_per_ohm_m_s": {"best conducting": {"300 K": 0.0034, "600 K": 0.37, "900 K": 2.5}, "second": {"300 K": 0.0033, "600 K": 0.25, "900 K": 1.3}, "third": {"300 K": 0.00094, "600 K": 0.11, "900 K": 0.67}}, "undoped_carriers_of_each_sign_per_cm3": {"300 K": 2.5e+16, "600 K": 2.8e+18, "900 K": 1.9e+19}, "fermi_level_below_the_valence_band_top_eV": {"300 K": [-0.07, -0.01, 0.07, 0.2], "600 K": [-0.17, -0.11, 0.01, 0.18], "900 K": [-0.19, -0.18, -0.06, 0.15]}, "conductivity_mass_in_electron_masses": {"300 K": [0.54, 0.55, 0.63, 0.81], "600 K": [0.7, 0.71, 0.74, 0.85], "900 K": [0.81, 0.82, 0.83, 0.91]}, "seebeck_mass_in_electron_masses": {"300 K": [0.94, 0.99, 1.5, 2.9], "600 K": [1.8, 1.9, 2.1, 2.5], "900 K": [2.1, 2.1, 2.2, 2.2]}, "highest_power_factor_over_relaxation_time_1e10_W_per_m_K2_s": {"300 K": 24, "600 K": 57, "900 K": 79}, "doping_at_that_power_factor_per_cm3": {"300 K": 1e+21, "600 K": 9e+20, "900 K": 9e+20}, "seebeck_coefficient_at_that_power_factor_microvolt_per_K": {"300 K": 84, "600 K": 142, "900 K": 166}, "with_a_coefficient_of_at_least_100_microvolt_per_K": {"highest_power_factor_over_relaxation_time_1e10_W_per_m_K2_s": {"300 K": 23}, "doping_at_that_power_factor_per_cm3": {"300 K": 6e+20}, "seebeck_coefficient_at_that_power_factor_microvolt_per_K": {"300 K": 101}}, "gap_of_these_bands_eV": 0.35}, "structure": {"cell": {"a": 13.991, "b": 3.818, "c": 5.153, "beta": 98.12}, "sites": [["Sc", "4i", 0.1779, 0, 0.222], ["Se", "4i", 0.4622, 0, 0.7792], ["S", "4i", 0.1944, 0, 0.729]], "relaxed_in": "r²SCAN", "starting_structure": "a calculated one from the Alexandria database"}, "ground_state": {"method": "r²SCAN", "program": "dft", "energy_above_hull_meV_per_atom": 63, "magnetic_order": "none"}, "notes_on_the_results": {"notes": ["The undoped crystal's own electrons and holes change the coefficient by 10 μV/K or more up to 10¹⁹ per cm³ at 600 K and up to 10²⁰ at 900 K, and the second set's often at heavier doping and lower temperature too. Those values hang on the gap, and on giving electrons and holes the same relaxation time. r²SCAN usually makes a gap too narrow. HSE06 gives these bands a gap of 0.89 eV.", "The bands have a gap of 0.35 eV, against a gap of 0.36 eV without spin–orbit coupling.", "Within 0.3 eV of their top, the valence bands have maxima at the zone-boundary point k = (1, 0, 0) (one valley) and at the zone-boundary point k = (0, 0, 0.5) (one valley, 0.08 eV lower). Here k is in the reciprocal axes of the conventional cell. Valleys with a barrier of under 15 meV between them count as one.", "The highest power factor is sought among the dopings of 10¹⁷ to 10²¹ per cm³ that give the coefficient the carriers' own sign, and leave the Fermi level within 0.5 eV of the gap. At 300 K it is still rising at one of those limits. At 300 K its coefficient is under 100 μV/K in size, so the carriers' own conduction of heat would leave a poor thermoelectric.", "The remaining notes are on the crystal's structure and ground state.", "In r²SCAN, a gap as narrow as this crystal's is often half the real one, or less."]}, "run_times": {"this_property": ["r²SCAN+SOC single point with band energies, 3 runs (6 atoms, 162 k-points): from 13 s (bands at 86 k-points) to 25 s (bands at 297 k-points) on 16 vCPUs (AMD EPYC), summing to 58 s.", "BoltzTraP2, band interpolation and Boltzmann transport (6 atoms, 6 bands, 605 irreducible k-points): 7 s on 4 vCPUs (AMD EPYC).", "BoltzTraP2, band interpolation and search for valleys (6 atoms, 6 bands, 605 irreducible k-points): 6 s on 4 vCPUs (AMD EPYC).", "Together these used 16 vCPU-minutes."]}}